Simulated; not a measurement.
{"formula": "YF3", "space_group": "Pm-3m", "property": "band gap", "method": {"name": "HSE06, without phonons or spin–orbit coupling, but for the values that name the coupling", "program": "dft"}, "notes": ["The remaining notes are on the crystal's structure and ground state.", "A real form can lie above another if it is made at high pressure or temperature. DFT can also misrank two forms, as r²SCAN puts rutile above anatase, and hcp Co above bcc."], "values": {"band_gap_eV": 9.26, "gap_type": "indirect", "valence_top_at": "R", "conduction_bottom_at": "Γ", "least_direct_gap_eV": 9.69, "least_direct_gap_at": "Γ", "band_gap_with_spin_orbit_eV": 9.25}, "structure": {"cell": {"a": 4.352}, "sites": [["Y", "1a", 0, 0, 0], ["F", "3d", 0.5, 0, 0]], "relaxed_in": "r²SCAN", "starting_structure": "a calculated one from the Alexandria database"}, "ground_state": {"method": "r²SCAN", "program": "dft", "energy_above_hull_meV_per_atom": 111, "band_gap_eV": 7.99, "magnetic_order": "none"}, "notes_on_the_results": {"notes": ["The gap with spin–orbit coupling is HSE06's, less the 0.01 eV that the coupling takes from the gap in r²SCAN on this structure.", "The remaining notes are on the crystal's structure and ground state.", "The crystal lies 111 meV per atom above another structure of this formula, a measured one (COD 4124705) in space group Pnma."], "on_the_method": {"known_error": "In our tests on 19 halides to which it gave over 6 eV, HSE06 was 2 eV narrower than the measured gap on average."}}, "run_times": {"this_property": ["HSE06 single point with band energies (4 atoms, 54 k-points, bands at 2 k-points): 6 s on 16 vCPUs (AMD EPYC).", "r²SCAN+SOC single point with band energies (4 atoms, 108 k-points, with a search for the band edges over many further k-points): 5 s on 4 vCPUs (AMD EPYC).", "Together these used 1.9 vCPU-minutes.", "Of these, the runs added for a study of the band edges with spin–orbit coupling (methods run: r²SCAN+SOC) used 20 vCPU-seconds.", "A calculation may also rest on runs that weren't added for it."]}}